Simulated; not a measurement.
{"formula": "CaRh2O4", "space_group": "Fd-3m", "property": "Seebeck coefficient against doping and temperature", "of": {"carriers": "electrons"}, "method": {"name": "Boltzmann equation at a constant relaxation time, on HSE06's bands with spin–orbit coupling, as our own script fitted them to its levels and r²SCAN's", "program": "The DFT code and BoltzTraP2 26.3.1", "known_error": "In our only tests with gaps over 1 eV in r²SCAN, on three oxides and TiCoSb, whose gaps reach 2.2 eV, it fell short of all 14 measured coefficients, typically by a third."}, "notes": ["BoltzTraP2 interpolated the bands from 62 k-points that symmetry leaves distinct, and misses further points near the edges by about 2 meV.", "Each mass is that of one parabolic band with as many electrons and the same conductivity or Seebeck coefficient.", "While one sign of carrier conducts, the coefficient depends on how the relaxation time changes with energy, and not on its length. The second set of values has scattering in proportion to the density of states, which in doped crystals missed measurements by more, nearly always falling short, and sometimes had the wrong sign.", "Doping only moves the Fermi level in the static crystal's bands, which is crude at 10²¹ per cm³. Phonon drag and polarons are left out, and whether the crystal can be so doped or so heated isn't calculated.", "The remaining notes are on the crystal's structure and ground state.", "In our tests on compounds of Rh, Ir, Pd, Pt or Au with oxygen or a halogen, the gap in r²SCAN was typically 30 to 50% narrower than HSE06's, which may itself be too wide."], "caution": "Some of these results are doubtful; see the notes after them.", "structure": {"origin_choice": 2, "cell": {"a": 8.869}, "sites": [["Ca", "8a", 0.125, 0.125, 0.125], ["Rh", "16d", 0.5, 0.5, 0.5], ["O", "32e", 0.2691, 0.2691, 0.2691]], "relaxed_in": "r²SCAN", "starting_structure": "a calculated one from the Open Quantum Materials Database"}, "values": {"net_doping_per_cm3": [1e+18, 1e+19, 1e+20, 1e+21], "seebeck_coefficient_microvolt_per_K": {"300 K": [-632, -435, -242, -86], "600 K": [-723, -525, -328, -147], "900 K": [-771, -573, -375, -185]}, "seebeck_coefficient_with_scattering_by_density_of_states_microvolt_per_K": {"300 K": [-580, -383, -192, -48], "600 K": [-666, -468, -272, -96], "900 K": [-717, -518, -321, -135]}, "conductivity_over_relaxation_time_1e18_per_ohm_m_s": {"300 K": [0.031, 0.3, 3.0, 28], "600 K": [0.028, 0.28, 2.7, 25], "900 K": [0.024, 0.24, 2.4, 22]}, "fermi_level_above_the_conduction_band_bottom_eV": {"300 K": [-0.13, -0.07, 0.0, 0.11], "600 K": [-0.31, -0.19, -0.07, 0.09], "900 K": [-0.52, -0.34, -0.16, 0.05]}, "conductivity_mass_in_electron_masses": {"300 K": [0.92, 0.92, 0.93, 1.0], "600 K": [1.0, 1.0, 1.0, 1.1], "900 K": [1.2, 1.2, 1.2, 1.3]}, "seebeck_mass_in_electron_masses": {"300 K": [2.9, 2.9, 2.9, 3.0], "600 K": [3.0, 3.0, 3.0, 3.0], "900 K": [2.9, 2.9, 2.9, 2.8]}, "highest_power_factor_over_relaxation_time_1e10_W_per_m_K2_s": {"300 K": 23, "600 K": 54, "900 K": 75}, "doping_at_that_power_factor_per_cm3": {"300 K": 4e+20, "600 K": 9e+20, "900 K": 1e+21}, "seebeck_coefficient_at_that_power_factor_microvolt_per_K": {"300 K": -135, "600 K": -155, "900 K": -185}, "gap_of_these_bands_eV": 3.12}, "ground_state": {"method": "r²SCAN", "program": "dft", "energy_above_hull_meV_per_atom": 67, "magnetic_order": "none"}, "notes_on_the_results": {"notes": ["The bands are r²SCAN's, corrected by a fit to HSE06's own levels at 34 k-points. Near the edges the fit misses a point that is left out of it by about 2 meV, on average.", "The bands have a gap of 3.12 eV, against a gap of 1.61 eV in r²SCAN with spin–orbit coupling.", "Within 0.3 eV of their bottom, the conduction bands have minima at X (3 valleys, shared by 2 bands). Valleys with a barrier of under 15 meV between them count as one.", "The highest power factor is sought among the dopings of 10¹⁷ to 10²¹ per cm³ that give the coefficient the carriers' own sign, and leave the Fermi level within 0.5 eV of the gap. At 900 K it is still rising at one of those limits.", "The remaining notes are on the crystal's structure and ground state.", "The crystal lies 67 meV per atom above another structure of this formula, a measured one (COD 4000544) in space group Pnma."]}, "run_times": {"this_property": ["r²SCAN+SOC single point with band energies, 3 runs (14 atoms, 4×4×4 k-mesh): from 5 s (bands at 16 k-points) to 11 s (bands at 70 k-points) on 16 vCPUs (AMD EPYC), summing to 21 s.", "r²SCAN+SOC single point with band energies (14 atoms, 4×4×4 k-mesh, bands at 4 k-points): 10 s on 4 vCPUs (AMD EPYC).", "Gaussian-process model of a hybrid's correction to the bands, 3 runs: 1 to 2 s each on 4 vCPUs (AMD EPYC), summing to 4 s.", "HSE06+SOC single point with band energies, 2 runs (14 atoms, 3×3×3 k-mesh, light settings): 39 s (bands at 12 k-points) and 70 s (bands at 18 k-points) on 16 vCPUs.", "BoltzTraP2, band interpolation and Boltzmann transport (14 atoms, 18 bands, 62 irreducible k-points): 9 s on 4 vCPUs (AMD EPYC).", "BoltzTraP2, band interpolation and search for valleys (14 atoms, 18 bands, 62 irreducible k-points): 3 s on 4 vCPUs (AMD EPYC).", "Together these used 36 vCPU-minutes."]}}